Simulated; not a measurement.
{"material": "amorphous C₆₇Si₃₃ at 2.208 g/cm³", "family": "covalent amorphous films", "design": {"base": "C", "second": "Si", "second_percent": 33, "third": null, "third_percent": 0, "fourth": null, "fourth_percent": 0, "packing": 80}, "nominal_atomic_percent": {"C": 67.0, "Si": 33.0}, "method": "One cell of this glass, which learned potentials quenched from the melt and DFT then relaxed. One cell's values scatter about the glass's. Springs hindered gas molecules from forming while it was hot, and where there is Si they also hinder any O from bonding to C or H. The density is an input. So fast a quench leaves far more dangling bonds than a real film has, and the composition may really crystallise or unmix. VASP then calculated the cells in r²SCAN+rVV10 at one k-point, without spin. A learned potential proposes how the ions follow a strain or a field, and directions in which it slides are pinned. That can leave one cell's modulus a fifth too high. The moduli are Voigt's averages, an upper bound. Neighbours are counted within 0.4 Å of the sum of their covalent radii but not across four-membered rings, and their means are over the atoms other than hydrogen. The mean bond length averages each kind of bond's median, and leaves out bonds to hydrogen. The formation energy is from the elements' crystals and molecules, with no correction. The electrons' responses are plain r²SCAN's. The spectrum is of independent electrons on a finer mesh, with the empty bands raised by HSE06's shift. The index is at 633 nm, from ε∞ in a finite field, with that spectrum's dispersion.", "check_against_measurements": {"summary": "Against measurements on deposited films, at their measured densities, this method's mean error, and its root-mean-square error in a change, were: Young's modulus 15% high and 31% (9 cases, and 4 with no value); index 31% high and 76% (10 cases, and 7 with no value); dielectric constant κ 4% low and 23% (13 cases, and 1 with no value). Over amorphous materials of all sorts, they were 1% high and 2% for 50 bond lengths, and 1% high and 13% for 53 coordination numbers. The index did no better than predicting no change. No formation energy or thermal conductivity was compared.", "properties": {"Young's modulus": {"bar": "missed, with an error in a change of 31%, against a bar of 22% and 143% for predicting no change", "least_change_taken_as_resolved": "37%"}, "dielectric constant κ": {"bar": "missed, with an error in a change of 23%, against a bar of 15% and 40% for predicting no change", "least_change_taken_as_resolved": "27%"}, "mean bond length": {"bar": "missed, with an error in a change of 2.7% among films, against a bar of 2% and 22% for predicting no change", "least_change_taken_as_resolved": "4%"}, "mean coordination number": {"bar": "missed, with an error in a change of 13% (15% among films), against a bar of 10% and 69% for predicting no change", "least_change_taken_as_resolved": "17%"}}, "failed": {"refractive index": "an error in a change of 76%, against a bar of 3.5% and 18% for predicting no change"}}, "atoms_in_the_cell": {"C": 67, "Si": 33}, "density_g_per_cm3": 2.208, "youngs_modulus_gpa": 157.656, "mean_coordination": 3.42, "mean_bond_length_angstrom": 1.783, "formation_energy_ev_per_atom": 0.536, "pressure_gpa": -1.357, "bulk_modulus_gpa": 107.263, "shear_modulus_gpa": 62.81, "hse06_gap_between_levels_at_gamma_ev": 0.417, "failures": ["It gave no response to a field. Its gap in r²SCAN is under 0.25 eV, which is too narrow for a finite field."], "structure_from_the_learned_potential": {"cubic_cell_side_angstrom": 10.92, "positions_angstrom": {"C": [[8.314, 10.192, 6.547], [8.02, 5.552, 0.186], [2.568, 5.489, 7.542], [3.815, 4.904, 7.141], [5.526, 10.153, 1.75], [9.75, 3.443, 10.545], [9.537, 10.653, 10.159], [5.791, 7.367, 0.062], [0.901, 7.552, 4.768], [6.75, 3.006, 9.608], [8.717, 7.026, 2.089], [8.044, 6.048, 7.336], [6.973, 5.721, 2.917], [1.144, 1.28, 6.705], [8.799, 0.853, 10.877], [9.07, 2.426, 5.215], [0.712, 7.317, 8.613], [0.012, 1.751, 6.619], [10.12, 6.822, 10.859], [9.498, 7.608, 5.954], [6.666, 0.783, 4.066], [3.15, 1.545, 5.348], [0.925, 6.093, 9.292], [10.908, 5.759, 10.321], [9.581, 1.889, 6.375], [8.275, 7.203, 6.694], [5.138, 0.995, 4.001], [6.416, 8.872, 8.922], [2.575, 1.058, 10.612], [1.927, 6.464, 5.245], [10.261, 8.211, 10.43], [5.838, 9.403, 6.035], [10.287, 5.705, 4.469], [5.004, 1.59, 0.961], [7.737, 5.033, 8.074], [1.2, 7.462, 7.318], [2.856, 9.458, 6.19], [4.795, 3.968, 2.43], [5.098, 4.432, 1.004], [9.727, 9.475, 0.052], [9.331, 9.782, 1.334], [9.349, 5.058, 3.707], [1.908, 6.435, 6.728], [8.928, 6.429, 0.727], [2.611, 4.254, 9.64], [2.015, 5.243, 8.82], [8.375, 5.848, 2.992], [4.526, 4.18, 8.14], [8.685, 0.196, 1.426], [10.364, 7.022, 5.048], [5.477, 4.31, 5.429], [6.163, 8.047, 9.926], [3.186, 10.649, 6.73], [6.245, 3.318, 6.101], [7.867, 9.184, 3.604], [3.915, 3.792, 9.346], [10.357, 9.426, 8.319], [4.496, 1.162, 5.29], [2.43, 0.956, 6.428], [9.779, 10.603, 8.811], [4.942, 0.209, 0.838], [10.839, 4.32, 10.764], [10.811, 8.361, 9.143], [1.807, 1.837, 0.352], [0.966, 3.357, 4.063], [4.398, 5.117, 5.839], [9.555, 2.179, 0.257]], "Si": [[7.207, 10.677, 2.543], [7.238, 10.161, 5.051], [2.297, 2.156, 3.761], [4.438, 2.184, 2.628], [1.066, 8.101, 2.947], [9.85, 1.679, 1.992], [6.365, 5.756, 0.905], [6.309, 3.74, 7.897], [7.029, 7.665, 2.834], [5.16, 3.063, 10.655], [6.1, 4.283, 3.689], [1.646, 3.703, 0.188], [3.634, 10.493, 10.553], [5.018, 0.035, 6.772], [9.508, 8.582, 2.706], [5.19, 8.291, 1.572], [1.006, 4.973, 4.62], [3.73, 6.497, 4.702], [3.337, 4.843, 1.583], [3.236, 7.012, 2.42], [4.278, 10.224, 3.296], [1.191, 1.02, 2.004], [9.936, 9.317, 6.53], [4.318, 8.714, 5.241], [7.179, 8.742, 7.215], [7.266, 2.477, 4.75], [8.705, 0.718, 7.654], [1.156, 8.85, 6.049], [7.367, 1.247, 9.545], [5.622, 10.615, 9.064], [8.175, 4.277, 9.786], [2.262, 9.93, 2.106], [10.021, 3.216, 3.811]]}}, "structure_relaxed_by_dft": {"cubic_cell_side_angstrom": 10.92, "positions_angstrom": {"C": [[8.345, 10.169, 6.548], [8.014, 5.506, 0.184], [2.6, 5.524, 7.534], [3.84, 4.949, 7.137], [5.422, 10.174, 1.771], [9.738, 3.431, 10.496], [9.527, 10.65, 10.14], [5.854, 7.355, 0.113], [0.865, 7.493, 4.761], [6.723, 2.993, 9.614], [8.698, 7.01, 2.064], [8.024, 6.035, 7.348], [6.95, 5.699, 2.9], [1.185, 1.329, 6.788], [8.799, 0.836, 10.858], [9.061, 2.443, 5.216], [0.74, 7.336, 8.608], [0.045, 1.767, 6.596], [10.094, 6.805, 10.828], [9.481, 7.566, 5.958], [6.694, 0.777, 4.073], [3.228, 1.644, 5.487], [0.954, 6.116, 9.289], [10.91, 5.75, 10.296], [9.605, 1.89, 6.371], [8.251, 7.194, 6.717], [5.166, 0.982, 4.065], [6.496, 8.853, 8.964], [2.589, 0.974, 10.352], [1.919, 6.432, 5.224], [10.236, 8.198, 10.406], [5.86, 9.382, 6.049], [10.293, 5.644, 4.473], [4.963, 1.615, 0.99], [7.75, 4.983, 8.054], [1.222, 7.479, 7.3], [2.874, 9.477, 6.114], [4.706, 3.976, 2.498], [5.043, 4.444, 1.034], [9.668, 9.447, 0.011], [9.264, 9.746, 1.291], [9.371, 5.058, 3.658], [1.916, 6.449, 6.714], [8.911, 6.41, 0.69], [2.644, 4.293, 9.612], [2.047, 5.291, 8.816], [8.358, 5.84, 2.982], [4.561, 4.234, 8.13], [8.654, 0.174, 1.388], [10.336, 6.965, 5.058], [5.484, 4.3, 5.426], [6.237, 8.042, 9.977], [3.204, 10.643, 6.726], [6.235, 3.257, 6.092], [7.862, 9.176, 3.574], [3.936, 3.827, 9.329], [10.389, 9.436, 8.316], [4.569, 1.214, 5.384], [2.485, 1.005, 6.524], [9.822, 10.62, 8.798], [4.852, 0.239, 0.801], [10.847, 4.307, 10.695], [10.826, 8.362, 9.134], [1.861, 1.812, 0.093], [0.955, 3.248, 4.102], [4.42, 5.125, 5.812], [9.535, 2.197, 0.228]], "Si": [[7.164, 10.689, 2.519], [7.258, 10.145, 5.048], [2.259, 1.977, 3.824], [4.419, 2.162, 2.67], [1.046, 8.274, 3.058], [9.887, 1.667, 1.931], [6.362, 5.72, 0.949], [6.31, 3.718, 7.87], [7.005, 7.704, 2.77], [5.112, 3.075, 10.661], [6.08, 4.265, 3.69], [1.663, 3.684, 0.111], [3.699, 10.422, 10.392], [5.057, 0.01, 6.81], [9.506, 8.581, 2.69], [5.098, 8.314, 1.556], [1.029, 4.867, 4.69], [3.725, 6.492, 4.665], [3.277, 4.828, 1.615], [3.153, 7.08, 2.369], [4.31, 10.262, 3.373], [1.2, 1.077, 1.736], [9.972, 9.291, 6.52], [4.357, 8.681, 5.219], [7.192, 8.736, 7.234], [7.269, 2.471, 4.754], [8.74, 0.719, 7.638], [1.175, 8.847, 5.995], [7.375, 1.26, 9.528], [5.681, 10.598, 9.098], [8.168, 4.256, 9.763], [2.013, 10.443, 3.128], [10.02, 3.159, 3.79]]}}, "run_times": ["melt and quenches on learned NEPs in LAMMPS, and an anneal on PET-MAD-S 1.6, 6 runs (100 atoms): 5,055 to 5,920 s each on 4 vCPUs (AMD EPYC).", "r²SCAN+rVV10 relaxation in VASP, 5 runs (100 atoms): 362 to 1,998 s each on 16 vCPUs (AMD EPYC, Intel Xeon).", "a step, with no result, 3 runs: 46 to 87 s each on 16 vCPUs (AMD EPYC).", "r²SCAN+rVV10 elastic constants in VASP, 4 runs (100 atoms): 664 to 1,241 s each on 16 vCPUs (AMD EPYC, Intel Xeon).", "HSE06 levels in VASP, 3 runs (100 atoms): 86 to 100 s each on 16 vCPUs (AMD EPYC).", "r²SCAN optical spectrum in VASP, 3 runs (100 atoms): 369 to 621 s each on 16 vCPUs (AMD EPYC, Intel Xeon)."]}